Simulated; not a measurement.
{"formula": "ZnGaON", "space_group": "P3m1", "property": "elastic stiffness", "method": {"name": "r²SCAN, from the stresses under strains of about 2% with the atoms relaxed, at 0 K", "program": "dft", "known_error": "In our tests of r²SCAN on semiconductors and insulators without moments, the bulk modulus was typically 6% from the measured one (167 crystals), and the shear modulus 4%, mostly too high (57). The strained cells have tetrahedra with Blöchl's correction."}, "notes": ["The constants are the independent ones, in Voigt's notation, with x along a and y in the plane of a and b.", "The first three moduli are a polycrystal's, as Hill's means of Reuss's and Voigt's bounds, and they give the sound speeds and the Debye temperature. The hydrostatic bulk modulus is a single crystal's, in the limit of zero pressure. The minimum conductivity is Cahill's estimate of what vibrations alone would carry in the same solid fully disordered, at high temperature, and isn't the crystal's.", "An elastically stable crystal can still have unstable vibrations.", "The remaining notes are on the crystal's structure and ground state.", "The gap of an oxide of Zn, Cd, In or tetravalent Sn in r²SCAN is often half the real one."], "structure": {"cell": {"a": 6.453, "c": 10.383}, "sites": [["Zn", "1a", 0, 0, 0], ["Zn", "1b", "1/3", "2/3", 0.2636], ["Zn", "3d", 0.495, 0.505, 0.5203], ["Zn", "3d", 0.8291, 0.1709, 0.7664], ["Ga", "1a", 0, 0, 0.5094], ["Ga", "1b", "1/3", "2/3", 0.7604], ["Ga", "3d", 0.5055, 0.4945, 0.0015], ["Ga", "3d", 0.8358, 0.1642, 0.2509], ["O", "1a", 0, 0, 0.8085], ["O", "1b", "1/3", "2/3", 0.0708], ["O", "3d", 0.5079, 0.4921, 0.3136], ["O", "3d", 0.8398, 0.1602, 0.5585], ["N", "1a", 0, 0, 0.3205], ["N", "1b", "1/3", "2/3", 0.5727], ["N", "3d", 0.4947, 0.5053, 0.8215], ["N", "3d", 0.83, 0.17, 0.0708]], "relaxed_in": "r²SCAN", "starting_structure": "a calculated one from the Open Quantum Materials Database"}, "values": {"bulk_modulus_GPa": 157, "shear_modulus_GPa": 65.9, "young_modulus_GPa": 173, "poisson_ratio": 0.32, "elastically_stable": true, "elastic_constants_GPa": {"C11": 267, "C12": 133, "C13": 97.0, "C33": 234, "C44": 59.0, "C14": -1.1}, "density_g_per_cm3": 5.86, "hydrostatic_bulk_modulus_GPa": 156, "bulk_modulus_bounds_GPa": [156, 158], "shear_modulus_bounds_GPa": [65.4, 66.4], "universal_anisotropy_index": 0.09, "bulk_over_shear_modulus": 2.38, "young_moduli_along_x_y_z_GPa": [189, 189, 187], "linear_compressibilities_along_x_y_z_per_TPa": [1.83, 1.83, 2.76], "longitudinal_sound_speed_km_per_s": 6.47, "transverse_sound_speed_km_per_s": 3.35, "mean_sound_speed_km_per_s": 3.75, "debye_temperature_K": 492, "minimum_lattice_thermal_conductivity_W_per_m_K": 1.4}, "ground_state": {"method": "r²SCAN", "program": "dft", "energy_above_hull_meV_per_atom": 93, "magnetic_order": "none"}, "notes_on_the_results": {"notes": ["The remaining notes are on the crystal's structure and ground state.", "The crystal lies 93 meV per atom above another structure of this formula, one from our own calculations in space group P3m1 too but with its atoms arranged differently."]}, "run_times": {"this_property": ["r²SCAN relaxation in a fixed cell for the elastic constants, 4 runs (32 atoms, 847 k-points, 6 steps): 3.9 to 4.6 min each on 16 vCPUs (Intel Xeon), summing to 17 min."]}}